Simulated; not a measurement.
{"series": "Crystals of Hf with 2 ligands bound by 1 N, 2 ligands bound by 2 N", "what_changes": "the ligands, or the crystal's form", "about": "These values are gathered from the members' own records, and the series may have further members that aren't given here. A pair of members is compared in the methods that have both. The methods disagree on it if two put it in opposite orders, each by more than any stated margin, and it's otherwise too close to tell if one is within that margin. Signs are counted likewise. A percentage is null where the mean size is within the margin. Agreement between methods doesn't show that they're right.", "quantities": [{"quantity": "the static energy of sublimation, in kJ/mol", "methods_and_checks": ["Plane-wave PAW DFT in VASP 6.6.1, at 520 eV, without spin–orbit coupling. rev-vdW-DF2 relaxed the crystal, with its cell and in its starting symmetry unless a mode at Γ proved clearly unstable, and the free molecule. r²SCAN-D4, r²SCAN+rVV10 and, in all but the dearest crystals, PBE0-D4 are single points on those structures. The compound is taken to stay this crystal and to evaporate whole: melting, other crystal forms, the loss of a ligand and decomposition weren't calculated, so a value doesn't show that it can be sublimed. In a check against measurements, rev-vdW-DF2 met our marks for enthalpies and temperatures, but missed our mark for changes between like compounds. They're mostly halides, carbonyls, cyclopentadienyls and β-diketonates, with no amide or alkoxide. Some vibrations, single points and gases' shapes were redone after its first scores. On 69 measured crystals the enthalpy's mean error was 13% in rev-vdW-DF2, 13% in r²SCAN-D4, 19% in r²SCAN+rVV10 and 11% in PBE0-D4, with biases of +8%, +3%, +17% and +3%. Part of that is the measurements', as two of one compound differ by 13% on average, in the 39 that have several. In rev-vdW-DF2 the change between 92 like pairs was off by 14 kJ/mol (81% of its mean size), with the right sign in 40 of the 53 changes of 10 kJ/mol or more. On 29, the kelvins at which a measured pressure is reached were off by 8%, 12%, 8% and 12%, in that order of methods, and the pressures by a mean 1.0, 1.6, 1.0 and 1.7 powers of ten. For the 16 metal-organics, hypothetical packings included, log10 of the calculated pressure over the measured one averaged +1.2, +1.9, +0.1 and +2.4, and 9 M(acac)3's entropies of sublimation were 12 to 20% too high, which r²SCAN+rVV10's high enthalpies offset. Hypothetical packings were off by 24% in 25 enthalpies and 15% in 6 temperatures, in rev-vdW-DF2. The worst temperature, ZrBr4's, was off by -44%."], "members": [{"member": "Hf(C6H7N2)2(NMe2)2 (C6H7N2 is CN=c1cccc[n-]1; NMe2 is C[N-]C) in Fdd2, hypothetical, packed as its analogue in COD 2102398", "rev-vdW-DF2": 129.4, "r²SCAN-D4": 119.2, "r²SCAN+rVV10": 137.3, "PBE0-D4": 113.1}, {"member": "Hf(C7H13N2)2(NMe2)2 (C7H13N2 is CN=C(C)C=C(C)[N-]C; NMe2 is C[N-]C) in P2_1/c, hypothetical, packed as its analogue in COD 4312381", "rev-vdW-DF2": 136.9, "r²SCAN-D4": 120.9, "r²SCAN+rVV10": 143.7, "PBE0-D4": 110.4}, {"member": "Hf(C7H13N2)2(NEt2)2 (C7H13N2 is CN=C(C)C=C(C)[N-]C; NEt2 is CC[N-]CC) in P2_1/c, hypothetical, packed as its analogue in COD 4312382", "rev-vdW-DF2": 149.5, "r²SCAN-D4": 129.8, "r²SCAN+rVV10": 154.5, "PBE0-D4": 119.3}, {"member": "Hf(C14H25N2)2(NMe2)2 (C14H25N2 is CC(=NC1CCCCC1)[N-]C1CCCCC1; NMe2 is C[N-]C) in P2_1/c, hypothetical, packed as its analogue in COD 4069376", "rev-vdW-DF2": 182.8, "r²SCAN-D4": 155.2, "r²SCAN+rVV10": 188.3, "PBE0-D4": 143.2}], "agreement": {"margin": 2.0, "all methods": {"on_each_member's_sign": {"agree": 4, "disagree": 0}, "on_each_pair's_order": {"agree": 5, "disagree": 1}}, "r²SCAN-D4 against rev-vdW-DF2": {"on_each_member's_sign": {"agree": 4, "disagree": 0}, "on_each_pair's_order": {"agree": 5, "disagree": 0, "too_close_to_tell": 1}, "mean_difference": -18.4, "mean_absolute_difference_as_percent_of_the_mean_size": 12.3, "mean_absolute_difference_in_changes_between_members_as_percent_of_their_mean_size": 32.3}, "r²SCAN+rVV10 against rev-vdW-DF2": {"on_each_member's_sign": {"agree": 4, "disagree": 0}, "on_each_pair's_order": {"agree": 6, "disagree": 0}, "mean_difference": 6.3, "mean_absolute_difference_as_percent_of_the_mean_size": 4.2, "mean_absolute_difference_in_changes_between_members_as_percent_of_their_mean_size": 5.8}, "PBE0-D4 against rev-vdW-DF2": {"on_each_member's_sign": {"agree": 4, "disagree": 0}, "on_each_pair's_order": {"agree": 5, "disagree": 1}, "mean_difference": -28.2, "mean_absolute_difference_as_percent_of_the_mean_size": 18.8, "mean_absolute_difference_in_changes_between_members_as_percent_of_their_mean_size": 42.6}}}]}